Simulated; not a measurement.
{"material": "Ni₃Sn with Ag on 7 of 18 Ni sites and Pb on 2 of 6 Sn sites", "family": "alloyed compounds of solder joints and wire bonds", "design": {"compound": "Ni3Sn", "pad_additive": "Ag", "pad_percent": 40, "solder_additive": "Pb", "solder_percent": 40}, "formula": "Ni11Ag7Sn4Pb2", "started_from": "a measured structure of the plain compound (Lyubimtsev et al., Journal of Alloys and Compounds 340, 167, 2002; Crystallography Open Database 1534846)", "space_group_of_that_start": "P6_3/mmc", "method": "r²SCAN, at 0 K, with the cell and atoms relaxed and without spin–orbit coupling", "check_against_measurements": {"summary": "For plain compounds the change of volume passed its check against diffraction, where differences between two missed by 1.6 percentage points (root mean square, 106 crystals), or 2.1 for those of Fe and Co (19). So did an additive's effect on it in alloys without Fe or Co, missing by 0.8 in 10 series. The heat was compared with calorimetry on 52 crystals, and on 11 additions, whose effects it missed by 3.7 kJ for each mole of atoms, against a bar of 2.5, and the energy above rivals is unchecked.", "properties": {"change of volume": {"bar": "missed, with an error in an additive's effect of 1.01 percentage points in alloys with Fe or Co, the only ones that missed, against a bar of 1 and 1.7 for predicting no change", "least_change_taken_as_resolved": "2.2 percentage points"}, "heat of reaction": {"bar": "missed, with an error in a change of 11 kJ for each mole of atoms, against a bar of 8 and 27 for predicting no change", "least_change_taken_as_resolved": "11.1 kJ/mol of atoms"}}}, "warnings": "The compound is in the lowest of the ordered structures that were tried, which isn't always the one that is known, and it may form only when hot or under pressure. Most measured compounds of Cu, Ni, Fe and Co give out more heat than is calculated, so a positive heat needn't mean that one doesn't form. The rivals are the elements and a list of binary compounds, calculated in the same way, with no solid solutions or ternary compounds. Phonons aren't tested.", "volume_change_on_forming_from_the_solid_elements_percent": -10.13, "heat_of_formation_kJ_per_mole_of_atoms": 7.59, "energy_above_its_rivals_kJ_per_mole_of_atoms": 18.28, "rivals_lowest_mixture_by_shares_of_the_atoms": {"Ni": 0.208, "Ag": 0.292, "Pb": 0.083, "Ni3Sn2": 0.417}, "largest_move_of_an_atom_on_relaxing_angstrom": 0.47, "largest_strain_of_the_cells_shape_percent": 3.1, "passes_the_test_of_stability": false, "test_of_stability": "On relaxing, no atom moves by over 0.6 Å and the cell's shape strains by at most 12%. The crystal also lies at most 5 kJ for each mole of atoms above its rivals, or, if the compound without additives already lies above its own rivals, at most 5 kJ more than that.", "volume_cubic_angstrom_per_atom": 15.326, "density_g_per_cm3": 10.338, "structure_before_relaxing": {"cell_angstrom": [[7.187, 0.0, 0.0], [0.6268, 7.1596, 0.0], [0.6268, 0.5744, 7.1365]], "symbols": ["Ag", "Ag", "Ag", "Ag", "Ag", "Ag", "Pb", "Pb", "Ni", "Ni", "Ni", "Ag", "Ni", "Ni", "Sn", "Sn", "Ni", "Ni", "Ni", "Ni", "Ni", "Ni", "Sn", "Sn"], "fractional_positions": [[0.0892, 0.25, 0.4108], [0.9108, 0.75, 0.5892], [0.25587, 0.57747, 0.41667], [0.74413, 0.42253, 0.58333], [0.91667, 0.07747, 0.75587], [0.08333, 0.92253, 0.24413], [0.25, 0.91667, 0.58333], [0.75, 0.08333, 0.41667], [0.75587, 0.91667, 0.07747], [0.57747, 0.41667, 0.25587], [0.92253, 0.24413, 0.08333], [0.4108, 0.0892, 0.25], [0.58333, 0.74413, 0.42253], [0.75, 0.5892, 0.9108], [0.91667, 0.58333, 0.25], [0.41667, 0.75, 0.08333], [0.42253, 0.58333, 0.74413], [0.24413, 0.08333, 0.92253], [0.5892, 0.9108, 0.75], [0.07747, 0.75587, 0.91667], [0.25, 0.4108, 0.0892], [0.41667, 0.25587, 0.57747], [0.58333, 0.25, 0.91667], [0.08333, 0.41667, 0.75]]}, "structure_after_relaxing": {"cell_angstrom": [[7.1398, 0.13, 0.0031], [0.7546, 7.057, -0.0564], [0.6393, 0.5204, 7.3106]], "symbols": ["Ag", "Ag", "Ag", "Ag", "Ag", "Ag", "Pb", "Pb", "Ni", "Ni", "Ni", "Ag", "Ni", "Ni", "Sn", "Sn", "Ni", "Ni", "Ni", "Ni", "Ni", "Ni", "Sn", "Sn"], "fractional_positions": [[0.06009, 0.27582, 0.42969], [0.91656, 0.73398, 0.58479], [0.30588, 0.54449, 0.42601], [0.68915, 0.45624, 0.56501], [0.92991, 0.06368, 0.77223], [0.07691, 0.92663, 0.22644], [0.29357, 0.89162, 0.60965], [0.72421, 0.08884, 0.41347], [0.74829, 0.9141, 0.06725], [0.59929, 0.4268, 0.20865], [0.91578, 0.25307, 0.07559], [0.3864, 0.1184, 0.25219], [0.59138, 0.76691, 0.36049], [0.75061, 0.57818, 0.89728], [0.90284, 0.5881, 0.20485], [0.42994, 0.74898, 0.06213], [0.40337, 0.5638, 0.78582], [0.26224, 0.08306, 0.92733], [0.60119, 0.90944, 0.77172], [0.08613, 0.74084, 0.92118], [0.24411, 0.4395, 0.09379], [0.40654, 0.22926, 0.63095], [0.58173, 0.24934, 0.922], [0.09389, 0.40893, 0.7915]]}, "additives_sites": "One ordered arrangement, the lowest that the learned potential PET-MAD found on relaxing candidates. It also gave the starting volume.", "run_times": ["search of arrangements with the learned potential PET-MAD (24 atoms): 226 s on 16 vCPUs (Intel Xeon).", "r²SCAN relaxation of the cell (24 atoms): 4,951 s on 16 vCPUs (AMD EPYC).", "r²SCAN relaxation of the cell (24 atoms): 2,745 s on 60 vCPUs (Intel Xeon).", "r²SCAN bands in the DFT code (24 atoms): 282 s on 60 vCPUs (AMD EPYC)."]}